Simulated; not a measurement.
{"material": "amorphous SiO₂/largely crystalline HfO₂ with an oxide layer of 75% Nb and 25% Th", "family": "dipole layers between amorphous silica and largely crystalline hafnia", "design": {"dopant": "Nb", "codopant": "Th", "share": 25}, "added_cations_1e14_per_cm2": {"Nb": 5.44, "Th": 1.81}, "method": "Learned potentials made this structure. NEP89 quenched the two films, and PET-MAD relaxed them, and then, with every mass set to 25 u, melted the middle of the stack at 5000 K, held it at 3200 K for 4.5 ps, cooled it to 1400 K in 9 ps and then to 100 K, and relaxed it. r²SCAN at 500 eV (PAW, Γ point, dipole correction) then relaxed it for up to 12 steps, towards 0.12 eV/Å. Atoms tagged 0 stayed where the potentials put them, and those tagged 2 moved as one body. The undoped stacks' and crystalline oxides' values were calculated beforehand in the DFT code, with the same PAW files. A threshold shift is the vacuum step of a blank, which is the same stack with a layer of HfO₂, less this stack's.", "check_against_measurements": "This method missed its check: for six elements, differences between mean shifts were 0.32 V off, where 0.25 was allowed and predicting no change gives 0.44. That supports a large change's direction, and not its size. The other quantities are unchecked. No measured shift was compared for Nb. No measured shift was compared for Th.", "limits": "There is no silicon channel, gate metal or fixed charge, and the layer was put at the interface by hand. The potentials have no explicit long-range electrostatics. PET-MAD's energies favour large dipoles more than r²SCAN's do, so it probably exaggerates differences between layers. The slab's free faces can set its gap. The melt's height is fixed by an assumed volume for each oxide, which the added thickness mostly repeats.", "note": "This is one small glass. Its step scatters from glass to glass by 0.6 to 1.2 V, depending on the layer, so only the mean of many is a prediction. A state's shares are as the DFT code divides it among the atoms, and another division would give other shares.", "zero_of_the_shifts": "The blank only adds HfO₂ to HfO₂, which should shift nothing, yet its vacuum step lies 0.26 ± 0.05 V from that of the stack with no layer, for an unknown cause. So the zero of these shifts is unsure by about that much, and those from the blank were mostly more negative than the measured ones. This layer's mean shift is negative from the blank and positive from the stack with no layer, so the calculation doesn't show which way it moves a threshold.", "threshold_shift_of_all_cells_V": {"mean": -0.131, "standard_error": 0.058, "cells": 126, "mean_from_the_stack_with_no_layer": 0.15}, "r2SCAN": {"vacuum_step_hafnia_less_silica_eV": -1.595, "slab_gap_eV": 3.397, "highest_filled_state_shares": {"Si": 0.0, "O": 0.94, "Hf": 0.04, "Th": 0.01, "Nb": 0.01}, "lowest_empty_state_shares": {"Si": 0.0, "O": 0.34, "Hf": 0.07, "Th": 0.0, "Nb": 0.59}, "threshold_shift_V": -0.021, "largest_force_left_eV_per_angstrom": 1.725, "dopants": {"Nb": {"effective_coordination_number": 4.88, "oxygen_bond_angstrom": 1.936, "share_of_its_oxygens_on_Si": 0.17, "share_of_its_oxygens_on_Hf": 0.67}, "Th": {"effective_coordination_number": 5.38, "oxygen_bond_angstrom": 2.301, "share_of_its_oxygens_on_Si": 0.17, "share_of_its_oxygens_on_Hf": 0.58}}, "Si_O_Si_bridges": 45, "oxygens_on_one_Si": 6, "O_O_bonds": 0}, "structure_from_the_learned_potentials": {"cell_angstrom": [10.5, 10.5, 30.0], "elements": "Si O Si O O O O O O Si O O O O Si Si O Si O Si O O O O Si O Si Si O O Si O O Si Si Si O O O Si O Si O O O Si Si Si Si O O O O O O O O O O O Si Si O O Si O O Si O O O O Hf O O O O O O O O O O O Hf Hf Hf O Hf O O O O O Hf Hf O O Hf O Hf O O O Hf O O O O Hf Hf O O Hf O O O O Hf Hf O O Hf Hf O O Hf O O Hf O O O Hf Hf O O O Hf O Hf O Hf O O O O Th Nb O O O O O Nb Th O Nb O Nb O Nb O O O O O O O Nb O", "tags": "111010101100101011100001100001100000100110101101111001101110001000011100111121222112111212221112212122221211222122212111211211122111122112212222111111111111111111111111111", "positions_angstrom": [[5.828, 0.378, 13.23], [0.37, 0.637, 10.491], [1.837, 8.124, 13.118], [9.895, 1.526, 6.338], [5.693, 4.178, 12.37], [2.95, 8.216, 5.616], [5.564, 0.229, 14.819], [3.954, 6.67, 9.04], [7.721, 5.647, 13.074], [0.579, 0.228, 12.055], [7.539, 0.433, 5.569], [5.524, 9.154, 5.54], [1.463, 7.128, 11.922], [8.316, 4.594, 7.981], [8.174, 10.006, 11.759], [4.426, 3.384, 8.863], [3.215, 3.318, 12.662], [6.976, 5.266, 8.781], [1.778, 2.737, 10.603], [0.412, 2.685, 6.88], [1.203, 8.597, 7.527], [1.874, 0.763, 8.505], [1.94, 2.366, 6.464], [6.403, 6.769, 8.306], [5.957, 8.297, 11.627], [10.326, 4.081, 6.316], [7.068, 9.426, 6.011], [8.041, 10.284, 8.61], [0.317, 2.795, 8.509], [5.493, 8.548, 10.105], [1.716, 2.932, 12.224], [9.375, 7.399, 7.561], [2.1, 6.208, 7.11], [9.219, 7.242, 5.943], [4.06, 9.236, 6.27], [2.875, 1.327, 7.315], [1.467, 1.202, 18.687], [3.12, 4.274, 8.535], [8.546, 5.795, 5.618], [6.552, 5.472, 11.94], [7.354, 0.489, 12.748], [1.636, 7.568, 6.337], [7.557, 8.5, 11.853], [5.764, 4.244, 8.51], [7.145, 5.357, 10.416], [4.643, 3.02, 11.988], [8.265, 1.59, 6.446], [5.109, 7.749, 8.736], [0.528, 6.714, 10.674], [4.567, 2.914, 10.39], [7.862, 10.368, 10.201], [0.289, 7.352, 5.411], [3.415, 0.221, 6.271], [9.82, 5.823, 11.235], [5.304, 9.388, 12.682], [9.588, 9.929, 8.274], [1.662, 9.622, 12.513], [5.034, 1.579, 12.574], [9.653, 10.034, 12.361], [7.849, 1.303, 8.025], [10.303, 8.498, 8.324], [2.657, 5.803, 8.584], [1.459, 5.9, 9.643], [7.112, 9.356, 7.643], [8.732, 4.411, 6.437], [4.313, 8.902, 7.821], [8.168, 8.371, 5.409], [1.054, 1.75, 9.529], [1.065, 1.566, 12.835], [10.477, 8.027, 9.868], [4.19, 2.051, 7.961], [7.878, 3.098, 5.944], [2.199, 2.305, 17.158], [6.145, 0.732, 18.941], [0.738, 6.036, 20.898], [9.532, 5.625, 19.126], [0.673, 4.282, 24.59], [4.658, 9.829, 17.018], [4.175, 4.283, 24.59], [0.674, 9.532, 24.59], [9.426, 1.873, 22.581], [0.618, 6.43, 17.274], [7.651, 3.251, 20.672], [7.675, 9.531, 24.59], [4.259, 4.731, 19.412], [7.592, 4.656, 19.024], [5.936, 7.318, 20.502], [4.176, 9.531, 24.59], [2.407, 7.496, 20.508], [5.925, 9.849, 22.77], [5.923, 1.876, 22.581], [9.426, 9.848, 22.77], [4.19, 8.468, 20.686], [9.271, 8.598, 18.839], [9.369, 2.136, 20.342], [2.424, 8.381, 24.161], [4.171, 7.091, 24.528], [8.851, 7.739, 15.633], [9.426, 3.132, 24.163], [7.67, 5.982, 20.833], [4.175, 5.716, 23.06], [7.677, 4.282, 24.591], [7.677, 7.09, 24.531], [4.176, 1.842, 24.537], [9.446, 7.206, 20.47], [2.424, 4.6, 22.772], [4.072, 0.699, 20.825], [0.731, 1.79, 16.004], [9.426, 4.596, 22.768], [5.925, 3.131, 24.164], [9.426, 8.38, 24.162], [3.854, 1.344, 18.284], [0.675, 7.09, 24.534], [4.176, 0.469, 23.065], [2.419, 7.127, 22.577], [4.211, 5.986, 20.977], [0.676, 1.841, 24.536], [9.272, 0.564, 18.965], [7.936, 5.972, 15.306], [0.539, 9.936, 19.22], [2.427, 1.879, 22.582], [6.144, 6.738, 15.275], [5.912, 2.133, 20.441], [2.425, 3.133, 24.165], [2.419, 9.058, 19.003], [0.595, 8.518, 20.677], [2.411, 2.083, 20.375], [5.926, 4.599, 22.772], [5.926, 7.124, 22.578], [4.295, 9.922, 19.123], [0.676, 0.764, 20.927], [7.864, 4.928, 16.957], [7.662, 0.69, 20.904], [7.676, 0.466, 23.063], [0.674, 5.718, 23.061], [0.595, 3.375, 20.273], [0.495, 9.375, 17.053], [7.675, 1.84, 24.532], [0.676, 0.468, 23.064], [2.501, 6.033, 19.043], [7.677, 5.715, 23.061], [9.428, 7.124, 22.579], [5.925, 8.381, 24.16], [2.426, 9.852, 22.773], [5.829, 3.496, 18.876], [0.702, 3.886, 17.388], [5.864, 5.994, 18.96], [4.814, 8.41, 15.19], [9.038, 9.405, 16.494], [4.161, 3.252, 20.799], [0.833, 4.151, 12.773], [2.644, 3.59, 18.811], [5.596, 6.79, 12.063], [3.09, 7.601, 16.483], [5.273, 1.233, 16.737], [9.245, 2.692, 16.324], [6.882, 2.051, 16.491], [1.303, 7.75, 16.316], [3.31, 7.938, 13.696], [0.855, 4.911, 18.95], [0.888, 7.798, 14.444], [9.466, 4.526, 12.65], [8.909, 3.075, 18.552], [9.214, 4.395, 14.665], [8.8, 3.114, 11.948], [3.937, 2.303, 16.0], [9.047, 0.339, 15.451], [7.47, 9.756, 17.344], [6.014, 8.758, 19.069], [7.646, 9.847, 19.389], [7.736, 8.521, 20.799]]}, "structure_after_r2SCAN": {"cell_angstrom": [10.5, 10.5, 30.0], "elements": "Si O Si O O O O O O Si O O O O Si Si O Si O Si O O O O Si O Si Si O O Si O O Si Si Si O O O Si O Si O O O Si Si Si Si O O O O O O O O O O O Si Si O O Si O O Si O O O O Hf O O O O O O O O O O O Hf Hf Hf O Hf O O O O O Hf Hf O O Hf O Hf O O O Hf O O O O Hf Hf O O Hf O O O O Hf Hf O O Hf Hf O O Hf O O Hf O O O Hf Hf O O O Hf O Hf O Hf O O O O Th Nb O O O O O Nb Th O Nb O Nb O Nb O O O O O O O Nb O", "tags": "111010101100101011100001100001100000100110101101111001101110001000011100111121222112111212221112212122221211222122212111211211122111122112212222111111111111111111111111111", "positions_angstrom": [[5.576, 0.331, 13.091], [0.355, 0.614, 10.475], [1.717, 8.081, 13.161], [9.895, 1.526, 6.338], [5.626, 4.219, 12.281], [2.95, 8.216, 5.616], [5.252, -0.05, 14.633], [3.954, 6.67, 9.04], [7.715, 5.588, 12.807], [0.525, 0.236, 12.047], [7.539, 0.433, 5.569], [5.524, 9.154, 5.54], [1.167, 7.034, 12.059], [8.316, 4.594, 7.981], [8.069, 10.11, 11.785], [4.426, 3.384, 8.863], [3.126, 3.498, 12.591], [6.956, 5.289, 8.68], [1.748, 2.739, 10.571], [0.412, 2.685, 6.88], [1.203, 8.597, 7.527], [1.874, 0.763, 8.505], [1.94, 2.366, 6.464], [6.365, 6.73, 8.076], [5.935, 8.338, 11.514], [10.326, 4.081, 6.316], [7.068, 9.426, 6.011], [8.041, 10.284, 8.61], [0.317, 2.795, 8.509], [5.677, 8.468, 9.944], [1.668, 2.949, 12.178], [9.375, 7.399, 7.561], [2.1, 6.208, 7.11], [9.219, 7.242, 5.943], [4.06, 9.236, 6.27], [2.875, 1.327, 7.315], [0.869, 0.807, 18.223], [3.12, 4.274, 8.535], [8.546, 5.795, 5.618], [6.446, 5.516, 11.798], [7.124, 0.565, 12.693], [1.636, 7.568, 6.337], [7.489, 8.585, 11.947], [5.764, 4.244, 8.51], [7.06, 5.474, 10.301], [4.543, 3.071, 11.97], [8.265, 1.59, 6.446], [5.124, 7.702, 8.636], [0.454, 6.68, 10.65], [4.53, 2.884, 10.38], [7.835, 10.366, 10.197], [0.289, 7.352, 5.411], [3.415, 0.221, 6.271], [9.738, 5.673, 10.959], [5.092, 9.472, 12.31], [9.588, 9.929, 8.274], [1.493, 9.544, 12.498], [4.817, 1.656, 12.656], [9.525, 10.267, 12.407], [7.849, 1.303, 8.025], [10.303, 8.498, 8.324], [2.657, 5.803, 8.584], [1.515, 5.947, 9.686], [7.112, 9.356, 7.643], [8.732, 4.411, 6.437], [4.313, 8.902, 7.821], [8.168, 8.371, 5.409], [1.032, 1.733, 9.52], [1.154, 1.533, 12.788], [10.46, 8.028, 9.87], [4.19, 2.051, 7.961], [7.878, 3.098, 5.944], [1.684, 1.91, 16.719], [5.624, 0.269, 18.43], [0.231, 5.581, 20.436], [9.04, 5.184, 18.672], [0.171, 3.812, 24.117], [4.053, 9.568, 16.622], [3.673, 3.813, 24.117], [0.172, 9.062, 24.118], [8.924, 1.403, 22.108], [0.303, 6.245, 17.036], [7.146, 2.769, 20.216], [7.173, 9.061, 24.117], [3.78, 4.238, 18.945], [7.123, 4.164, 18.561], [5.411, 6.83, 20.024], [3.674, 9.061, 24.117], [1.878, 6.989, 20.052], [5.423, 9.379, 22.298], [5.421, 1.406, 22.108], [8.924, 9.378, 22.297], [3.603, 8.002, 20.176], [8.762, 8.141, 18.39], [8.88, 1.664, 19.868], [1.922, 7.911, 23.688], [3.669, 6.621, 24.055], [8.513, 7.33, 15.145], [8.924, 2.662, 23.69], [7.172, 5.52, 20.367], [3.673, 5.246, 22.587], [7.175, 3.812, 24.118], [7.175, 6.62, 24.058], [3.674, 1.372, 24.064], [8.938, 6.752, 19.996], [1.922, 4.13, 22.299], [3.612, 0.191, 20.412], [0.296, 1.364, 15.528], [8.924, 4.126, 22.295], [5.423, 2.661, 23.691], [8.924, 7.91, 23.689], [3.24, 0.926, 18.083], [0.173, 6.62, 24.062], [3.674, -0.001, 22.592], [1.917, 6.657, 22.104], [3.748, 5.511, 20.512], [0.174, 1.371, 24.063], [8.727, 0.084, 18.492], [7.67, 5.542, 14.952], [-0.004, 9.532, 18.769], [1.925, 1.409, 22.109], [5.852, 6.139, 14.923], [5.421, 1.648, 19.975], [1.923, 2.663, 23.692], [1.87, 8.434, 18.252], [0.134, 8.062, 20.181], [1.97, 1.598, 19.877], [5.424, 4.129, 22.299], [5.424, 6.654, 22.106], [3.752, 9.467, 18.662], [0.169, 0.312, 20.464], [7.505, 4.426, 16.572], [7.127, 0.198, 20.417], [7.174, -0.004, 22.59], [0.172, 5.248, 22.588], [0.091, 2.938, 19.815], [0.01, 9.134, 16.73], [7.173, 1.37, 24.06], [0.174, -0.002, 22.591], [2.046, 5.511, 18.656], [7.175, 5.245, 22.588], [8.926, 6.654, 22.106], [5.423, 7.911, 23.688], [1.924, 9.382, 22.3], [5.333, 2.967, 18.372], [0.234, 3.531, 16.89], [5.393, 5.497, 18.501], [4.767, 8.006, 15.069], [8.663, 8.933, 16.092], [3.692, 2.792, 20.351], [0.662, 4.073, 12.726], [2.128, 3.144, 18.391], [5.539, 6.85, 12.011], [3.14, 7.01, 16.291], [4.878, 0.933, 16.447], [8.792, 2.247, 15.855], [6.467, 1.72, 16.101], [1.364, 7.578, 16.472], [3.264, 7.88, 13.528], [0.364, 4.435, 18.523], [0.947, 7.853, 14.614], [9.325, 4.333, 12.3], [8.48, 2.61, 18.131], [8.821, 3.906, 14.263], [8.812, 2.951, 11.434], [3.53, 2.002, 15.768], [8.556, -0.105, 15.11], [6.955, 9.138, 16.858], [5.446, 8.291, 18.606], [7.12, 9.346, 18.888], [7.206, 8.042, 20.309]]}, "run_times": ["melt and quench of 2 cells with the learned potential PET-MAD, 64 runs (171 atoms): 2,318 to 5,538 s each on 4 vCPUs (AMD EPYC, Intel Xeon).", "r²SCAN relaxation, 128 runs (171 atoms): 137 to 704 s each on 16 vCPUs (AMD EPYC, Intel Xeon).", "HSE06 single point, 4 runs (171 atoms): 494 to 1,164 s each on 16 vCPUs (AMD EPYC, Intel Xeon)."]}